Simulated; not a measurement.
{"formula": "Y3Rh4In7", "space_group": "C2/m", "property": "optical response and colour of a metal", "method": {"name": "r²SCAN", "program": "dft", "known_error": "In our tests on 21 metals, its reflectance near 633 nm missed the measured one by 4 percentage points in the median, but by 19 to 28 in copper, TiN and AuAl₂, and in an earlier test by 38 in VN."}, "notes": ["The spectrum is that of independent particles, without local fields or spin–orbit coupling. The free electrons' damping isn't calculated, but taken as 0.1 eV. The transitions between bands are smeared by 0.1 eV, and their lifetimes, which would smooth peaks and dips, are left out.", "A reflectance is a flat surface's at normal incidence, and the colour is that of its mirror reflection in daylight. They and ε are means over polarisations. The film is free-standing and has that mean ε, and the sunlight is AM1.5G. The sphere is far smaller than the wavelength, and a value for a range is a mean over photon energy.", "The lowest plasmon is taken as the first energy at which ε₁ rises through zero with an ε₂ under 2, or under 5 if that zero is sharp. The strongest peak of energy loss can lie far higher. Over 8 eV ε₁ often grazes zero, so the plasmon can be many eV wide, and another zero could have counted. Its energy hasn't been tested against measurement."], "structure": {"cell": {"a": 16.105, "b": 4.438, "c": 9.897, "beta": 122.32}, "sites": [["Y", "2a", 0, 0, 0], ["Y", "4i", 0.3053, 0, 0.2931], ["Rh", "4i", 0.113, 0, 0.8309], ["Rh", "4i", 0.3304, 0, 0.7205], ["In", "2c", 0, 0, 0.5], ["In", "4i", 0.1612, 0, 0.4254], ["In", "4i", 0.3162, 0, 0.9739], ["In", "4i", 0.4938, 0, 0.7157]], "relaxed_in": "r²SCAN", "starting_structure": "a calculated one from the Alexandria database"}, "values": {"unscreened_plasma_energy_of_free_electrons_eV": 3.52, "least_unscreened_plasma_energy_over_polarisations_eV": 2.44, "polarisation_of_plasmon_and_onset": "in the direction in which the crystal conducts best", "lowest_plasmon_eV": 12.47, "interband_onset_eV": null, "reflectance_percent": {"450 nm": 50, "550 nm": 59, "633 nm": 60, "650 nm": 60}, "permittivity_at_633_nm": {"ε1": -6.3, "ε2": 19}, "interband_ε2": {"0.5 eV": 83, "0.75 eV": 54, "1 eV": 39, "1.25 eV": 37, "1.5 eV": 24, "2 eV": 19, "3 eV": 9.5, "5 eV": 7.1}, "plasmonic_quality_−ε1/ε2_at_633_nm": 0.33, "colour_CIELAB": {"L*": 81, "a*": -2, "b*": 8, "C*": 8}, "sunlight_absorbed_by_an_opaque_piece_percent": 37, "daylight_through_a_10_nm_film_percent": 27, "width_of_hyperbolic_range_eV": 0.0, "absorption_of_a_small_sphere_in_water_um2_per_um3": {"400 to 700 nm": 20, "700 to 1350 nm": 5.1}, "mean_interband_ε2_from_800_to_2500_nm": 44}, "ground_state": {"method": "r²SCAN", "program": "dft", "energy_above_hull_meV_per_atom": 69, "magnetic_order": "none"}, "notes_on_the_results": {"notes": ["The free electrons' plasma energy is 3.52 eV (4.6 along b, 3.2 nearly perpendicular to the bc plane and 2.4 at 6° from c). The plasmon is given for light polarised in the direction in which the crystal conducts best. That polarisation's ε₁ first rises through zero at 3.38 eV, but with an ε₂ of 9.1 that is too damped to count as a plasmon. The lowest zero that is sharp, or has little loss, is the plasmon at 12.47 eV.", "For light polarised in the direction in which the crystal conducts best, the ε₂ of the transitions between bands is already over 1 at 0.3 eV, the lowest energy that is looked at, so no onset is given. A clear window, in which it stays under 1 just above the plasmon, is looked for only where the plasmon lies under 5 eV.", "At 633 nm, depending on the polarisation, the reflectance runs from 56 to 62%, a contrast of 6 points.", "The absorption of a small sphere of it in water has no strong, clear peak between 0.5 and 5 eV, but rises to 69 μm² per μm³ by 5 eV. The sphere's plasmon needs ε₁ near −3.5 and a small ε₂.", "From 2.95 eV to 3.70 eV, ε₁ is negative for one polarisation and positive for another, and that is the widest of several such stretches. But to count as hyperbolic it has to be larger in size than ε₂ in both, and no such range is 0.05 eV wide. Within that stretch it comes nearest at 3.24 eV, where ε is −3.1 + 8.8i at 13° from a and 0.57 + 11i at 45° from c."]}, "run_times": {"this_property": ["r²SCAN single point with independent-particle optics (14 atoms, 225 k-points, 218 bands, k·p interpolation between the k-points): 74 s on 16 vCPUs (AMD EPYC)."]}}